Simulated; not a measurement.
{"formula": "RbK2MnBr6", "space_group": "P2_1/c", "property": "electric field gradients and quadrupole couplings", "method": {"name": "r²SCAN+U+rVV10 (U = 1.7 eV on Mn)", "program": "dft", "known_error": "In our tests on 74 crystals, none a known magnet or with a U, 83 quadrupole couplings lay typically 10% from the measured ones, but small ones can be far off, and in four salts with nearly degenerate d orbitals Fe's Mössbauer splittings were mostly 1.6 to 3 times too large."}, "notes": ["The gradients are for atoms at rest. Vzz is the tensor's principal value of largest size. A coupling is the size of eQVzz/h, for the isotope's tabulated quadrupole moment Q (Stone, IAEA, INDC(NDS)-0833, 2021). A site's number counts its element's sites in the structure's order.", "The gradients are those of the magnetic state, whose order, uneven filling of the orbitals or slight distortion can give a site a gradient or an asymmetry that the structure's symmetry forbids. Where it makes a site's atoms differ, the largest is given. An NQR line leaves out the hyperfine field of that order, which would split it.", "The remaining notes are on the crystal's structure and ground state.", "In our tests on five chlorides and bromides, the gap in r²SCAN with a U was up to 1.5 eV too narrow.", "r²SCAN+U+rVV10 can choose the wrong magnetic order, or give one to a crystal that really has none."], "caution": "Some of these results are doubtful; see the notes after them.", "structure": {"cell": {"a": 7.457, "b": 8.423, "c": 12.396, "beta": 121.62}, "sites": [["Rb", "2a", 0, 0, 0], ["K", "4e", 0.1994, 0.0877, 0.7424], ["Mn", "2d", 0.5, 0, 0.5], ["Br", "4e", 0.1804, 0.1548, 0.4585], ["Br", "4e", 0.2598, 0.7275, 0.4066], ["Br", "4e", 0.4302, 0.0707, 0.2864]], "relaxed_in": "r²SCAN+U+rVV10 (U = 1.7 eV on Mn)", "starting_structure": "a calculated one from the Alexandria database"}, "values": {"sites": {"Rb": {"Vzz_1e21_V_per_m2": 3.07, "asymmetry": 0.74, "isotope": "87Rb", "quadrupole_coupling_size_MHz": 9.93, "highest_NQR_line_MHz": 5.39}, "K": {"Vzz_1e21_V_per_m2": 1.0, "asymmetry": 0.88, "isotope": "39K", "quadrupole_coupling_size_MHz": 1.46, "highest_NQR_line_MHz": 0.819}, "Mn": {"Vzz_1e21_V_per_m2": -2.89, "asymmetry": 0.38, "isotope": "55Mn", "quadrupole_coupling_size_MHz": 23.0, "highest_NQR_line_MHz": 6.73}, "Br1": {"Vzz_1e21_V_per_m2": 31.0, "asymmetry": 0.04, "Vzz_axis": "towards a neighbouring Mn", "isotope": "79Br", "quadrupole_coupling_size_MHz": 231, "highest_NQR_line_MHz": 116}, "Br2": {"Vzz_1e21_V_per_m2": 12.9, "asymmetry": 0.22, "Vzz_axis": "towards a neighbouring Mn", "isotope": "79Br", "quadrupole_coupling_size_MHz": 96.4, "highest_NQR_line_MHz": 48.6}, "Br3": {"Vzz_1e21_V_per_m2": 35.2, "asymmetry": 0.07, "Vzz_axis": "towards a neighbouring Mn", "isotope": "79Br", "quadrupole_coupling_size_MHz": 262, "highest_NQR_line_MHz": 131}}}, "ground_state": {"method": "r²SCAN+U+rVV10", "program": "dft", "energy_above_hull_meV_per_atom": 70, "magnetic_order": "ferromagnetic", "kind_of_order_is_decided_in_this_method": false}, "notes_on_the_results": {"notes": ["By Löwdin's projections, Br1's p orbital along the axis of Vzz holds 1.68 electrons, and the two across it 1.94 each on average; Br2's p orbital along the axis of Vzz holds 1.85 electrons, and the two across it 1.94 each on average; Br3's p orbital along the axis of Vzz holds 1.65 electrons, and the two across it 1.95 each on average. These counts move charge from anions to cations, so they compare only between sites with like neighbours, and to about 0.03 electron. In our tests such counts followed large changes of a gradient, but not always those of about 10%.", "Where the asymmetry is near 1, Vzz's sign and axis say little.", "The remaining notes are on the crystal's structure and ground state.", "The magnetic order is undecided, since the lowest states are too close to rank with confidence. The spins lie 7.5 Å or more apart and hardly couple, so they would be paramagnetic at all but the lowest temperatures.", "The gap depends on the order: in r²SCAN+U+rVV10 and on the same k-points, another state, with opposed spins and no net moment, has a gap that is 0.08 eV wider.", "The electrons with a U may settle in several states, and this is the lowest that a search found in this cell."]}, "run_times": {"this_property": ["r²SCAN+U+rVV10 single point with electric field gradients (20 atoms, 72 k-points, spin-polarised): 24 s on 16 vCPUs (AMD EPYC).", "r²SCAN+U+rVV10 single point (20 atoms, 72 k-points, spin-polarised): 91 s on 16 vCPUs (Intel Xeon).", "Together these used 31 vCPU-minutes."]}}